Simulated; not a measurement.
{"formula": "Co2GaAl", "space_group": "P4/mmm", "property": "relaxed structure and formation energy", "method": {"name": "r²SCAN", "program": "dft", "known_error": "On magnetic metals in our tests, it missed measured formation enthalpies by 0.08 eV per atom and volumes by 2% on average. Its competing phases and elements may have used one too. Put on one zero, their energies agreed within 0.13 meV per atom in nine of ten, but about one magnetic run in fifty ended in another state."}, "notes": ["A learned potential took the relaxation's first steps, and DFT finished it. No distortion of lower symmetry was looked for, except any that an order of spins or orbitals brings, so the crystal may be unstable against one.", "The hull is built from a list of measured and predicted phases of these elements, in the same method. Most of those were relaxed by a learned potential and then loosely by DFT, which in a few left the potential's cell as it was.", "In our tests the cohesive energies of 22 transition metals missed by 0.4 eV per atom on average, and a compound carries its elements' errors in proportion.", "The states at the Fermi level are averaged over about 0.1 eV.", "The formation energy is relative to ferromagnetic fcc Co (lower in r²SCAN than its usual form), α-Ga and fcc Al.", "The relaxed crystal is itself among the listed phases, one from the Materials Project.", "r²SCAN puts the magnetic metals Cr, Fe and Co too low in energy beside many of their compounds, so one that has been made can seem unstable, most of all where that element is among its competing phases. In our tests, the formation energies of CoSb, Co₂P, Zr₂Co, HfCo₂, FeGe, FeSi and Cr₃Si lay about 0.1 to 0.2 eV per atom above measured ones, but those of Pt's alloys with Cr or Fe (CrPt₃, FePt, FePt₃ and Fe₃Pt) lay about as far below.", "r²SCAN can give a metal moments that are too large, or that the real one lacks, and can choose the wrong order."], "structure": {"cell": {"a": 2.868, "c": 5.591}, "sites": [["Co", "2g", 0, 0, 0.2491], ["Ga", "1c", 0.5, 0.5, 0], ["Al", "1d", 0.5, 0.5, 0.5]], "relaxed_in": "r²SCAN", "before_relaxation": {"source": "a calculated one from the Materials Project", "space_group": "P4/mmm", "cell": {"a": 2.853, "c": 5.609}, "sites": [["Co", "2g", 0, 0, 0.2499], ["Ga", "1c", 0.5, 0.5, 0], ["Al", "1d", 0.5, 0.5, 0.5]]}}, "values": {"formation_energy_eV_per_atom": -0.366, "energy_above_hull_meV_per_atom": 0, "cohesive_energy_eV_per_atom": 4.34, "band_gap_eV": 0.0, "states_at_fermi_level_per_eV_per_atom": 0.29, "unenhanced_sommerfeld_coefficient_mJ_per_K2_per_mol_of_atoms": 0.67, "density_g_per_cm3": 7.75, "volume_Å3_per_atom": 11.5, "magnetic_order": "antiferromagnetic", "kind_of_order_is_decided_in_this_method": true, "net_moment_μB_per_formula_unit": 0.0, "dimensions_of_bonding": 3, "is_polar": false, "nearest_neighbours_Å": {"Co–Ga": 2.46, "Co–Al": 2.47}, "neighbours": {"Co": "4 Ga at 2.46 Å, 4 Al at 2.47 Å and 6 Co (1 at 2.79, 1 at 2.81 and 4 at 2.87 Å)", "Ga": "8 Co at 2.46 Å, 2 Al at 2.80 Å and 4 Ga at 2.87 Å", "Al": "8 Co at 2.47 Å, 2 Ga at 2.80 Å and 4 Al at 2.87 Å"}, "lowest_mixture_of_other_formulas": [{"formula": "Co3Ga2Al", "space_group": "P4/mmm", "share_of_atoms": 0.6, "formation_energy_eV_per_atom": -0.307, "structure_is_from": "OQMD"}, {"formula": "Co4GaAl3", "space_group": "Pmmm", "share_of_atoms": 0.4, "formation_energy_eV_per_atom": -0.451, "structure_is_from": "Alexandria"}], "energy_above_that_mixture_meV_per_atom": -1}, "notes_on_the_results": {"notes": ["Another structure of this formula, one from the Materials Project in space group Fm-3m, lies 4 meV per atom above the crystal, which counts as a tie, and has nearly the same volume.", "Its electrons could fill whole bands, but these overlap the next by at least 1.40 eV."]}, "run_times": {"relaxation_and_ground_state": ["r²SCAN single point, 19 runs: from 5 s (4 atoms, 968 k-points, light settings) to 27 s (8 atoms, 2,304 k-points, spin-polarised) on 4 vCPUs, summing to 3.6 min.", "r²SCAN relaxation, 5 runs (spin-polarised): from 12 s (4 atoms, 810 k-points, 5 steps) to 1.9 min (4 atoms, 4,608 k-points, 5 steps) on 4 vCPUs, summing to 3.0 min.", "r²SCAN relaxation (4 atoms, 4,624 k-points, spin-polarised, 5 steps): 13 s on 16 vCPUs (AMD EPYC).", "r²SCAN single point with band energies (4 atoms, 4,608 k-points, bands at 369 k-points, spin-polarised): 30 s on 4 vCPUs (AMD EPYC 9R45).", "Together these used 32 vCPU-minutes."]}}